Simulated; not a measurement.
{"fragment": "HCOOH", "formula": "CH2O2", "covered_by": "CO*, 8 in the cell, or 7.8 a nm²", "face": "Ir(111)", "about": "Part of a network of reactions for the thermal atomic layer deposition of Ir on itself. The slab was cut from the crystal at rev-vdW-DF2's lattice (a = 3.859 Å), and is 11.1 Å thick, with its lowest 67% of atoms held. In rev-vdW-DF2's tests of this slab with Cl, CO and an adatom, a finer k-mesh than the energies' moved an energy of adsorption by up to 0.02 eV (1.0%), a wider cell (where the site was the same) by 0.05 eV (2.3%), and more held layers by 0.06 eV (2.9%), where the percentages are of those energies' mean size.", "method": "Plane-wave PAW DFT in our DFT code. rev-vdW-DF2 made the structures and vibrations, from starts that learned potentials proposed, and r²SCAN+rVV10, optB88-vdW and RPBE are single points on those structures. optB88-vdW is close kin to rev-vdW-DF2, so their agreement shows little. RPBE has no dispersion, so it binds large fragments too weakly, to the slab and to each other. A star marks what is adsorbed. Energies are electronic, with no zero-point energy unless they say so. PET-MAD ran with D3 dispersion. The slab is Ir96, with its lowest 64 atoms held, in a cell of 1.03 nm² by 30 Å, with a dipole correction. Its k-mesh is 2×2 shifted for structures and 3×3 shifted for energies, which are extrapolated from a Gaussian smearing of 0.2 eV. Each energy had a search for lower electronic states. rev-vdW-DF2's also tested for a magnet, and the other methods have spin only where it found one. In a bond or a structure the slab's atoms are marked (s) and the layer's (l), and z is from the slab's highest atom under the layer alone. Atoms count as bonded within 1.22 times the sum of their covalent radii plus 0.1 Å, and hollows of different stacking aren't told apart. Wavenumbers are with the slab held still, so by the reduced mass the stretch of a bond to one of its atoms is too low, by up to about half where that atom is much the lighter. The layer is held still too, so the stretch of a heavy atom's bond to one of its light atoms can be several times too low. The layer's copies are spectators, and whatever the equation names is added to them. Every structure has that same count, which stay whole on the slab but are arranged anew, and its energy is taken against the layer alone, as its own search arranged it, which needn't be the lowest way. What is added can squeeze the spectators into the rest of a small cell, which can cost more than on a wide face at this coverage. Only a metal atom that is added, bare or in a complex, may bond to spectators, and not if one of its ligands is their like. Any other bond to one counts as another species, and so as another step. Whether such a layer would form, or last at a process's temperature, isn't tested here.", "the_layer_alone_in_rev-vdW-DF2": {"copies_by_their_bonds": {"C to 1 Ir": 8}}, "known_errors": ["Against 9 binding energies of H, O and small molecules on Ru, Rh and Ir, derived from measurements, the mean absolute error was 0.33 eV (29% of the mean size) in rev-vdW-DF2, 0.49 (43%) in r²SCAN+rVV10, 0.33 (29%) in optB88-vdW and 0.29 (25%) in RPBE. In rev-vdW-DF2, all of them were too strong. RPBE's error is mostly that of NH₃ and two alkanes, which it binds too weakly or not at all. In rev-vdW-DF2, 7 differences between them of over 0.2 eV (0.61 on average) were 25% off, and 100% had the right sign. So rev-vdW-DF2 missed our pass mark (0.2 eV and 25%, with differences under 50% off and 85% right in sign). Trends between faces are barely tested. No measured case had a halogen, a precursor or a large ligand, or was on Mo or a compound.", "That check is of clean faces. Among spectators only two values were checked, water's binding among O on Ru and CO's barrier to burning among O on Rh (with 0.44 of a layer, against the measured 0.5), and the mean absolute error was 0.18 eV (20% of the mean size) in rev-vdW-DF2, 0.33 (37%) in r²SCAN+rVV10, 0.18 (21%) in optB88-vdW and 0.27 (30%) in RPBE. These are too few for a pass.", "A lower arrangement may exist. A fragment that is no step's reactant has seldom had such a start.", "Of 161 random states and tops on covered faces, a search twice as long from another seed found one lower by over 0.1 eV for 29 (18%), by 1.12 eV at most, and only a higher one for 25. It found one for 1 of the 2 that had none.", "In 14 random cases with no spin in the narrower cells, VASP's r²SCAN+rVV10 gave the saddles' heights over their two ends within 0.008 eV of this program's on average (1.0% of their mean size), and 0.04 eV at worst."], "search": "The learned potential PET-MAD relaxed 72 starts, and then 32 changes to the lowest. Another learned potential relaxed the lowest again. DFT relaxed 4 of the proposed structures.", "reaction": "HCOOH(g) → HCOOH*", "its_energy_eV": {"covered": {"rev-vdW-DF2": -0.51, "r²SCAN+rVV10": -0.8, "optB88-vdW": -0.56, "RPBE": 0.68, "range": "1.48 eV, 232% of their mean size (0.29 eV without RPBE)", "signs": "differ, but only by RPBE's"}, "clean": {"rev-vdW-DF2": -0.74, "r²SCAN+rVV10": -0.96, "optB88-vdW": -0.75, "RPBE": -0.06}}, "rise_from_the_clean_face_eV": {"rev-vdW-DF2": 0.23, "r²SCAN+rVV10": 0.17, "optB88-vdW": 0.2, "RPBE": 0.74, "range": "0.57 eV, 170% of their mean size (0.06 eV without RPBE)", "signs": "agree"}, "in_rev-vdW-DF2": {"bonded": "O to 1 Ir", "bonded_on_the_clean_face": "O to 1 Ir", "bonds_to_the_slab_Å": {"O1–Ir(s)": [2.21]}, "own_bonds_Å": {"O1–C2": 1.24, "C2–H3": 1.1, "C2–O4": 1.3, "O4–H5": 1.02}, "bader_charge_e": 0.03, "bader_charges_e": {"O1": -1.12, "C2": 1.57, "H3": 0.13, "O4": -1.08, "H5": 0.53}, "work_function_eV": {"the_layer_alone": 6.23, "with_it": 5.77}, "wavenumbers_cm-1": "89 110 149 151 248 277 664 690 984 1166 1317 1355 1589 2846 3021", "to_the_nearest_spectators_Å": ["O1–C(l) 2.79", "O1–C(l) 2.80", "O1–C(l) 2.98"], "structure_Å": "O1 0.00 0.00 2.04; C2 -0.74 0.41 2.94; H3 -0.46 0.23 4.00; O4 -1.86 1.06 2.81; H5 -2.06 1.20 1.82; Ir(s) -0.07 0.07 -0.17; C(l) 2.78 0.10 1.79; C(l) 1.26 -2.49 1.80; C(l) 1.14 2.74 1.80"}, "run_times": ["a search for a fragment's layers with the learned potential PET-MAD (136 atoms): 3,047 s on 16 vCPUs (AMD EPYC).", "anneals by molecular dynamics, and relaxations with a learned potential, and not DFT (112 atoms): 83 s on one shared H100.", "relaxations with a learned potential, and not DFT, 2 runs (112 to 117 atoms): 1 to 2 s each on one shared H100.", "rev-vdW-DF2 relaxation of a slab in our DFT code, 9 runs (112 to 117 atoms): 79 to 240 s each on 16 vCPUs (AMD EPYC, Intel Xeon).", "rev-vdW-DF2 single point on a slab in our DFT code, with a search for lower electronic states, 4 runs (112 to 117 atoms): 76 to 1,524 s each on 16 vCPUs (AMD EPYC, Intel Xeon).", "a search for a fragment's poses with the learned potential PET-MAD (101 atoms): 772 s on 16 vCPUs (AMD EPYC).", "a search for a fragment's poses among spectators with the learned potential PET-MAD (117 atoms): 414 s on 16 vCPUs (Intel Xeon).", "r²SCAN+rVV10 single point on a slab in our DFT code, with a search for lower electronic states, 2 runs (112 to 117 atoms): 306 to 721 s each on 16 vCPUs (AMD EPYC, Intel Xeon).", "optB88-vdW single point on a slab in our DFT code, with a search for lower electronic states, 2 runs (112 to 117 atoms): 121 to 125 s each on 16 vCPUs (Intel Xeon).", "RPBE single point on a slab in our DFT code, with a search for lower electronic states, 2 runs (112 to 117 atoms): 60 to 71 s each on 16 vCPUs (AMD EPYC).", "rev-vdW-DF2 force constants of an adsorbate by finite differences in our DFT code (117 atoms): 1,870 s on 16 vCPUs (Intel Xeon)."]}